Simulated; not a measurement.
{"material": "amorphous Ti₉₂Nb₈ oxide", "nominal_atomic_percent": {"Nb": 2.63, "O": 67.11, "Ti": 30.26}, "how_its_cells_were_made": "The learned potential PET-MAD-S 1.6 cooled 6 melts of about 100 atoms (starting temperature 2900 to 3000 K) at 63 to 67 K/ps, with its pressure corrected to DFT's, to 45% of their starting temperature, and then to 300 K in a few ps. VASP, in r²SCAN+rVV10 without spin, then relaxed each glass's atoms and volume at 0 K. Springs kept the hot anions from pairing. So fast a quench leaves more disorder than a real glass has, and the composition may really crystallise or unmix.", "cell": "Number 5 of 6. One cell's values scatter about the glass's.", "atoms_in_the_cell": {"Nb": 4, "O": 68, "Ti": 29}, "structure": {"method": "A learned potential's quench, last relaxed in r²SCAN+rVV10 by our DFT code.", "cubic_cell_side_angstrom": 10.608, "positions_angstrom": {"Nb": [[8.96, 4.6, 7.14], [2.96, 0.9, 3.12], [4.29, 4.72, 3.39], [7.15, 3.57, 1.26]], "O": [[2.52, 5.38, 4.0], [10.0, 6.14, 7.05], [1.18, 0.58, 4.22], [3.14, 4.34, 10.4], [7.96, 4.06, 5.68], [6.77, 1.58, 5.17], [0.4, 0.66, 9.16], [6.5, 10.4, 7.32], [4.79, 8.35, 8.05], [2.58, 10.16, 8.4], [5.44, 8.55, 1.86], [6.84, 2.49, 8.11], [7.74, 4.34, 3.14], [4.93, 5.6, 8.03], [10.37, 9.07, 3.24], [6.59, 7.33, 6.34], [2.77, 1.71, 10.37], [7.28, 1.99, 0.09], [2.01, 2.48, 7.85], [1.14, 4.85, 1.32], [2.88, 9.61, 3.37], [6.24, 4.3, 10.32], [9.56, 0.85, 1.05], [4.28, 0.58, 1.76], [5.49, 6.29, 3.46], [7.75, 10.13, 2.94], [4.18, 1.35, 6.87], [1.71, 7.32, 1.98], [1.09, 7.62, 10.2], [1.18, 5.3, 9.15], [8.79, 9.6, 5.76], [10.37, 3.3, 6.6], [2.69, 4.84, 6.73], [4.61, 3.92, 5.05], [3.89, 6.05, 1.55], [7.86, 7.45, 4.01], [1.49, 1.71, 1.93], [9.47, 6.22, 9.78], [0.6, 2.88, 10.32], [1.98, 7.31, 7.56], [7.46, 6.36, 1.44], [6.12, 7.13, 10.18], [7.3, 2.03, 2.51], [3.38, 6.61, 9.6], [1.59, 9.46, 6.05], [8.97, 4.15, 0.93], [3.66, 8.99, 10.53], [10.05, 5.28, 4.05], [1.16, 9.88, 0.95], [5.52, 3.98, 2.14], [1.16, 7.3, 4.66], [7.39, 5.3, 8.06], [9.11, 8.59, 0.52], [10.28, 8.73, 8.05], [4.22, 3.33, 8.3], [4.13, 1.29, 4.46], [9.97, 6.7, 2.09], [9.51, 2.18, 4.22], [3.99, 7.25, 5.46], [3.23, 3.26, 2.52], [6.81, 10.17, 0.2], [8.5, 0.21, 8.69], [7.75, 8.05, 8.61], [5.0, 0.61, 9.49], [2.0, 2.81, 5.12], [5.62, 9.46, 4.86], [9.48, 3.66, 8.82], [0.05, 0.91, 6.77]], "Ti": [[7.84, 2.79, 4.28], [8.11, 7.31, 10.41], [3.14, 4.97, 8.61], [2.28, 3.19, 0.94], [6.11, 7.06, 8.12], [5.51, 0.48, 5.75], [2.34, 6.21, 0.5], [3.25, 8.38, 8.88], [4.98, 9.95, 0.66], [0.32, 6.96, 8.48], [8.71, 9.12, 4.02], [2.45, 6.51, 5.79], [3.45, 1.3, 8.77], [5.58, 6.87, 1.38], [6.01, 4.06, 8.59], [1.37, 9.28, 4.28], [0.37, 1.97, 5.25], [8.15, 9.52, 7.51], [8.59, 5.99, 3.08], [6.85, 0.95, 9.08], [3.4, 3.02, 6.22], [0.62, 0.89, 0.43], [0.86, 6.02, 3.22], [7.85, 0.55, 1.42], [10.29, 4.52, 10.4], [0.27, 2.34, 8.28], [0.85, 10.05, 7.61], [0.27, 8.33, 1.18], [5.73, 7.67, 4.82]]}}, "density": {"method": "The volume that VASP's r²SCAN+rVV10 gave after the learned potential's quench.", "known_error": "It was 4% from the measured density (root mean square) in 45 oxide glasses and dense films.", "g_per_cm3": 3.96}, "thermal_conductivity": {"method": "Calculated by the harmonic theory of Allen and Feldman, in r²SCAN+rVV10 without spin, by our plane-wave PAW DFT code. That relaxed the cell's atoms again at its volume, to 0.003 eV/Å, and found its force constants by perturbation theory, at 500 eV and Γ. They were interpolated to 4×4×4 wavevectors, with the long-ranged forces of the Born charges. A mode's diffusivity sums its couplings to the others by the heat flux, and we gave that sum's delta function a Gaussian's standard deviation of 1.2 meV, which is four spacings of the lower half of the modes. The modes have Bose–Einstein statistics, and the structure is frozen at every temperature. Anharmonicity, the long free paths of sound waves, any electrons' heat and a film's interfaces are left out.", "known_error": "It usually reads low, and it failed its check on films. For about 55 bulk oxide glasses at room temperature, it gave a median 0.8 of the measured value, and 0.65 to 1.1 for eight in ten. About a quarter of those were measured as diffusivities, which we multiplied by our own heat capacities. For 19 oxide and nitride films the median was 0.8 too, but that range was 0.5 to 1.6, and it predicted the changes between one laboratory's films no better than assuming none. In–Zn and In–Ga–Zn oxides read 0.45 to 0.75, and no oxide of Hf or Zr could be checked. Other temperatures are nearly unchecked, and the cold values can be much lower still, as Si₃N₄'s was at 100 K.", "at_300_k_w_per_m_k": 1.14, "along_x_y_and_z_at_300_k_w_per_m_k": [1.18, 1.09, 1.15], "by_temperature_w_per_m_k": {"100 K": 0.521, "150 K": 0.756, "200 K": 0.927, "250 K": 1.05, "300 K": 1.14, "400 K": 1.25, "500 K": 1.32, "600 K": 1.36}}, "dielectric_response": {"method": "Perturbation theory in r²SCAN+rVV10 by our DFT code, on a shifted 2×2×2 mesh, with the ions' part from the harmonic modes at Γ. One soft mode can dominate that part in a cell.", "known_error": "These weren't themselves checked against measurements. In 356 oxide cells both constants were a median 2% above those of a method in VASP, whose static constant erred by about 25% against measured oxides. That one was 1.6 to 1.8 times too high for five of nine films with much La or Zr, and only 0.4 to 0.6 of the four highest measured constants, those of Nb₂O₅, SrTa₂O₆, LaLuO₃ and a bismuth borate.", "electronic_dielectric_constant": 5.43, "static_dielectric_constant": 32.9, "mean_born_charges_e": {"Nb": 6.95, "O": -2.68, "Ti": 5.33}}, "run_times": ["r²SCAN+rVV10 relaxation, perturbation theory with a field and Allen–Feldman sums in our DFT code (101 atoms): 563 s on 16 vCPUs (AMD EPYC)."]}